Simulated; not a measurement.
{"material": "amorphous SiO₂/largely crystalline HfO₂ with an oxide layer of 75% Po and 25% In", "family": "dipole layers between amorphous silica and largely crystalline hafnia", "design": {"dopant": "Po", "codopant": "In", "share": 25}, "added_cations_1e14_per_cm2": {"In": 1.81, "Po": 5.44}, "method": "Learned potentials made this structure. NEP89 quenched the two films, and PET-MAD relaxed them, and then, with every mass set to 25 u, melted the middle of the stack at 5000 K, held it at 3200 K for 4.5 ps, cooled it to 1400 K in 9 ps and then to 100 K, and relaxed it. r²SCAN at 500 eV (PAW, Γ point, dipole correction) then relaxed it for up to 12 steps, towards 0.12 eV/Å. Atoms tagged 0 stayed where the potentials put them, and those tagged 2 moved as one body. The undoped stacks' and crystalline oxides' values were calculated beforehand in the DFT code, with the same PAW files. A threshold shift is the vacuum step of a blank, which is the same stack with a layer of HfO₂, less this stack's.", "check_against_measurements": "This method missed its check: for six elements, differences between mean shifts were 0.32 V off, where 0.25 was allowed and predicting no change gives 0.44. That supports a large change's direction, and not its size. The other quantities are unchecked. No measured shift was compared for In. No measured shift was compared for Po.", "limits": "There is no silicon channel, gate metal or fixed charge, and the layer was put at the interface by hand. The potentials have no explicit long-range electrostatics. PET-MAD's energies favour large dipoles more than r²SCAN's do, so it probably exaggerates differences between layers. The slab's free faces can set its gap. The melt's height is fixed by an assumed volume for each oxide, which the added thickness mostly repeats.", "note": "This is one small glass. Its step scatters from glass to glass by 0.6 to 1.2 V, depending on the layer, so only the mean of many is a prediction. A state's shares are as the DFT code divides it among the atoms, and another division would give other shares.", "zero_of_the_shifts": "The blank only adds HfO₂ to HfO₂, which should shift nothing, yet its vacuum step lies 0.26 ± 0.05 V from that of the stack with no layer, for an unknown cause. So the zero of these shifts is unsure by about that much, and those from the blank were mostly more negative than the measured ones.", "threshold_shift_of_all_cells_V": {"mean": -0.716, "standard_error": 0.068, "cells": 125, "mean_from_the_stack_with_no_layer": -0.455}, "r2SCAN": {"vacuum_step_hafnia_less_silica_eV": -1.431, "slab_gap_eV": 3.214, "highest_filled_state_shares": {"O": 0.85, "Si": 0.0, "Hf": 0.01, "In": 0.0, "Po": 0.14}, "lowest_empty_state_shares": {"O": 0.45, "Si": 0.0, "Hf": 0.03, "In": 0.03, "Po": 0.49}, "threshold_shift_V": 0.003, "largest_force_left_eV_per_angstrom": 0.22, "dopants": {"In": {"effective_coordination_number": 4.73, "oxygen_bond_angstrom": 2.122, "share_of_its_oxygens_on_Si": 0.0, "share_of_its_oxygens_on_Hf": 0.56}, "Po": {"effective_coordination_number": 3.37, "oxygen_bond_angstrom": 2.074, "share_of_its_oxygens_on_Si": 0.07, "share_of_its_oxygens_on_Hf": 0.33}}, "Si_O_Si_bridges": 48, "oxygens_on_one_Si": 1, "O_O_bonds": 0}, "structure_from_the_learned_potentials": {"cell_angstrom": [10.5, 10.5, 30.0], "elements": "O Si Si Si O O O Si O O O Si Si O Si O Si Si Si O Si O O Si O O O Si Si O O O O O Si O O Si O O Si O O O O Si O O Si O O O O Si O Si O O O Si Si O O Si O O O O O O O O O O O O O O O Hf O O O Hf O O O Hf O O Hf O Hf O O O O Hf O O O Hf O O Hf O O Hf Hf Hf O O O Hf O Hf O O O O O Hf Hf Hf Hf O O O Hf Hf O O Hf O O O Hf Hf Hf O Hf O O O O In O O O Po Po O O Po O O O O Po O O O In Po Po O O", "tags": "00111100000110111001000110100110001110100111110011010100111110001101111012212111111212121221211121122221122121122121221212122111122212221121222111111111111111111111111", "positions_angstrom": [[3.377, 3.662, 6.136], [4.443, 4.417, 7.119], [7.15, 6.557, 9.295], [3.824, 1.154, 12.43], [5.277, 5.516, 17.14], [1.412, 6.483, 12.208], [4.053, 10.207, 8.584], [3.452, 9.07, 7.581], [10.32, 10.194, 5.949], [0.429, 7.787, 7.232], [9.6, 4.135, 7.447], [3.619, 8.844, 12.114], [4.862, 10.351, 9.976], [0.727, 4.237, 5.492], [4.732, 3.844, 13.071], [4.182, 1.016, 10.852], [0.862, 7.862, 11.541], [1.226, 7.245, 8.581], [0.24, 4.218, 8.566], [3.337, 4.793, 13.108], [5.361, 7.169, 7.064], [0.87, 9.965, 8.404], [9.397, 2.346, 5.458], [8.361, 8.101, 11.553], [0.773, 1.225, 10.259], [4.699, 8.564, 6.677], [8.248, 1.868, 11.101], [9.644, 3.925, 5.86], [10.428, 0.563, 9.079], [6.815, 9.562, 15.232], [9.065, 10.399, 9.629], [4.219, 6.012, 6.997], [7.773, 5.666, 8.091], [6.551, 6.678, 6.072], [1.365, 2.286, 11.339], [4.691, 3.632, 11.324], [9.908, 3.726, 9.859], [0.819, 9.331, 6.904], [4.722, 2.168, 13.276], [2.749, 7.837, 8.419], [1.814, 3.294, 6.338], [8.187, 7.614, 9.994], [2.27, 1.591, 12.466], [3.953, 10.131, 13.082], [7.621, 6.938, 12.414], [2.989, 6.046, 12.169], [6.019, 4.172, 6.727], [0.948, 5.666, 8.677], [7.856, 0.347, 10.598], [6.434, 0.249, 9.815], [9.992, 1.498, 7.826], [9.892, 8.224, 12.119], [1.41, 1.772, 5.928], [3.652, 4.142, 10.216], [2.364, 9.515, 6.453], [7.235, 5.285, 6.582], [3.834, 7.357, 12.706], [2.208, 3.391, 10.505], [0.621, 7.781, 9.964], [9.236, 3.199, 11.253], [7.17, 5.411, 11.987], [4.112, 3.984, 8.644], [5.928, 7.349, 8.592], [10.37, 1.303, 6.244], [6.612, 5.573, 10.461], [0.053, 2.842, 12.127], [1.483, 3.366, 7.936], [7.794, 9.646, 11.742], [4.613, 8.982, 10.832], [2.573, 1.895, 15.611], [3.351, 5.718, 10.607], [8.346, 4.826, 5.465], [8.626, 1.408, 20.815], [3.377, 5.3, 22.724], [10.376, 0.049, 22.721], [8.628, 3.939, 20.623], [6.875, 7.828, 22.534], [5.192, 3.949, 20.682], [3.287, 1.549, 18.928], [3.38, 8.1, 20.379], [5.044, 6.709, 20.869], [1.583, 1.444, 20.882], [3.336, 6.766, 18.786], [10.376, 3.826, 24.11], [3.425, 4.274, 18.956], [8.625, 2.533, 24.481], [4.832, 3.974, 14.881], [1.626, 1.163, 23.004], [1.591, 9.199, 20.652], [5.125, 7.785, 24.49], [3.377, 3.825, 24.107], [2.016, 8.985, 11.801], [5.128, 1.162, 23.004], [1.513, 10.434, 17.117], [6.925, 6.429, 15.043], [3.339, 9.514, 18.903], [3.375, 2.574, 22.52], [8.562, 0.247, 19.091], [5.102, 1.421, 20.823], [1.63, 4.973, 24.541], [3.376, 0.047, 22.718], [8.626, 6.418, 23.021], [1.625, 2.532, 24.475], [10.359, 1.548, 18.859], [1.672, 5.382, 19.228], [8.626, 10.229, 24.538], [10.377, 5.302, 22.728], [6.865, 8.181, 20.414], [10.375, 9.082, 24.116], [1.655, 0.2, 19.218], [1.635, 3.962, 20.687], [5.126, 2.531, 24.476], [10.369, 2.578, 22.523], [8.62, 5.421, 19.14], [5.127, 4.972, 24.539], [10.36, 8.1, 20.41], [10.367, 7.829, 22.535], [8.623, 7.786, 24.496], [4.678, 0.397, 17.003], [6.875, 2.576, 22.521], [8.472, 5.698, 17.127], [8.626, 1.166, 23.006], [6.889, 2.813, 20.388], [5.128, 6.414, 23.017], [6.878, 3.825, 24.109], [1.627, 6.649, 20.841], [5.135, 9.235, 20.571], [0.123, 6.909, 18.694], [5.088, 0.218, 19.059], [3.376, 9.081, 24.113], [6.878, 5.301, 22.726], [1.627, 10.228, 24.535], [10.378, 2.87, 20.405], [5.125, 10.228, 24.536], [1.623, 7.786, 24.488], [8.628, 4.974, 24.542], [5.208, 5.425, 19.24], [3.408, 2.842, 20.448], [6.876, 9.08, 24.115], [2.39, 4.784, 16.545], [1.626, 6.415, 23.018], [6.877, 0.048, 22.721], [3.374, 7.826, 22.533], [8.77, 6.687, 20.81], [6.914, 4.225, 18.826], [0.368, 8.387, 17.094], [6.139, 4.74, 13.012], [6.852, 1.481, 18.879], [6.874, 6.759, 19.048], [6.672, 7.951, 16.453], [8.771, 10.198, 14.851], [6.872, 9.496, 18.714], [9.252, 8.496, 15.832], [3.785, 3.249, 16.494], [0.025, 0.941, 14.739], [8.61, 9.256, 20.58], [8.904, 0.626, 16.776], [10.314, 9.504, 18.816], [3.168, 10.175, 15.876], [8.455, 4.417, 11.937], [8.89, 3.266, 15.554], [10.423, 4.34, 18.875], [3.466, 6.587, 16.544], [10.392, 2.161, 16.337], [7.15, 4.642, 16.032], [2.08, 8.051, 16.066], [4.684, 8.179, 16.037]]}, "structure_after_r2SCAN": {"cell_angstrom": [10.5, 10.5, 30.0], "elements": "O Si Si Si O O O Si O O O Si Si O Si O Si Si Si O Si O O Si O O O Si Si O O O O O Si O O Si O O Si O O O O Si O O Si O O O O Si O Si O O O Si Si O O Si O O O O O O O O O O O O O O O Hf O O O Hf O O O Hf O O Hf O Hf O O O O Hf O O O Hf O O Hf O O Hf Hf Hf O O O Hf O Hf O O O O O Hf Hf Hf Hf O O O Hf Hf O O Hf O O O Hf Hf Hf O Hf O O O O In O O O Po Po O O Po O O O O Po O O O In Po Po O O", "tags": "00111100000110111001000110100110001110100111110011010100111110001101111012212111111212121221211121122221122121122121221212122111122212221121222111111111111111111111111", "positions_angstrom": [[3.377, 3.662, 6.136], [4.443, 4.417, 7.119], [7.153, 6.564, 9.288], [3.843, 1.184, 12.41], [5.067, 5.771, 17.043], [1.411, 6.509, 12.193], [4.053, 10.207, 8.584], [3.452, 9.07, 7.581], [10.32, 10.194, 5.949], [0.429, 7.787, 7.232], [9.6, 4.135, 7.447], [3.618, 8.873, 12.111], [4.873, 10.358, 9.966], [0.727, 4.237, 5.492], [4.72, 3.893, 13.08], [4.226, 1.049, 10.841], [0.864, 7.889, 11.529], [1.226, 7.245, 8.581], [0.24, 4.218, 8.566], [3.314, 4.817, 13.086], [5.361, 7.169, 7.064], [0.87, 9.965, 8.404], [9.397, 2.346, 5.458], [8.375, 8.101, 11.554], [0.778, 1.233, 10.253], [4.699, 8.564, 6.677], [8.256, 1.844, 11.111], [9.644, 3.925, 5.86], [10.428, 0.563, 9.079], [6.602, 10.083, 15.253], [9.077, 10.386, 9.635], [4.219, 6.012, 6.997], [7.773, 5.666, 8.091], [6.551, 6.678, 6.072], [1.37, 2.297, 11.329], [4.715, 3.678, 11.333], [9.902, 3.721, 9.854], [0.819, 9.331, 6.904], [4.708, 2.214, 13.285], [2.749, 7.837, 8.419], [1.814, 3.294, 6.338], [8.185, 7.616, 9.997], [2.282, 1.593, 12.452], [3.962, 10.165, 13.067], [7.673, 6.913, 12.417], [2.983, 6.077, 12.153], [6.019, 4.172, 6.727], [0.948, 5.666, 8.677], [7.86, 0.33, 10.59], [6.447, 0.236, 9.797], [9.992, 1.498, 7.826], [9.9, 8.254, 12.104], [1.41, 1.772, 5.928], [3.664, 4.164, 10.216], [2.364, 9.515, 6.453], [7.235, 5.285, 6.582], [3.825, 7.384, 12.71], [2.228, 3.401, 10.512], [0.616, 7.789, 9.956], [9.235, 3.183, 11.24], [7.178, 5.414, 11.967], [4.112, 3.984, 8.644], [5.928, 7.349, 8.592], [10.37, 1.303, 6.244], [6.607, 5.585, 10.458], [0.056, 2.847, 12.118], [1.483, 3.366, 7.936], [7.786, 9.64, 11.741], [4.615, 9.002, 10.834], [2.436, 2.286, 15.605], [3.357, 5.742, 10.596], [8.346, 4.826, 5.465], [8.437, 1.816, 20.758], [3.174, 5.693, 22.667], [10.172, 0.442, 22.664], [8.426, 4.348, 20.563], [6.672, 8.22, 22.477], [4.973, 4.349, 20.633], [3.064, 1.956, 18.874], [3.185, 8.493, 20.333], [4.842, 7.096, 20.807], [1.378, 1.85, 20.827], [3.15, 7.154, 18.725], [10.174, 4.219, 24.053], [3.205, 4.668, 18.903], [8.422, 2.925, 24.424], [4.803, 4.066, 14.874], [1.423, 1.555, 22.947], [1.379, 9.594, 20.599], [4.922, 8.177, 24.432], [3.174, 4.217, 24.05], [2.02, 9.012, 11.782], [4.925, 1.554, 22.947], [1.362, 10.807, 17.094], [6.582, 7.01, 14.987], [3.148, 9.915, 18.881], [3.172, 2.966, 22.463], [8.369, 0.65, 19.04], [4.887, 1.822, 20.763], [1.427, 5.365, 24.484], [3.173, 0.439, 22.661], [8.423, 6.811, 22.964], [1.422, 2.925, 24.418], [10.164, 1.953, 18.803], [1.455, 5.79, 19.177], [8.423, 10.622, 24.481], [10.174, 5.695, 22.671], [6.673, 8.561, 20.358], [10.172, 9.474, 24.059], [1.456, 0.592, 19.182], [1.414, 4.37, 20.631], [4.923, 2.924, 24.419], [10.166, 2.97, 22.466], [8.393, 5.803, 19.046], [4.924, 5.364, 24.482], [10.157, 8.492, 20.343], [10.164, 8.221, 22.478], [8.42, 8.178, 24.439], [4.504, 0.848, 16.987], [6.672, 2.968, 22.464], [8.22, 6.12, 17.04], [8.422, 1.558, 22.949], [6.686, 3.213, 20.346], [4.925, 6.806, 22.96], [6.674, 4.217, 24.052], [1.422, 7.05, 20.78], [4.952, 9.622, 20.522], [-0.027, 7.325, 18.604], [4.896, 0.612, 19.023], [3.173, 9.473, 24.056], [6.675, 5.693, 22.669], [1.424, 10.62, 24.478], [10.165, 3.275, 20.358], [4.922, 10.62, 24.479], [1.42, 8.178, 24.431], [8.425, 5.366, 24.485], [4.997, 5.801, 19.19], [3.186, 3.239, 20.4], [6.673, 9.472, 24.058], [2.288, 5.156, 16.4], [1.423, 6.807, 22.961], [6.674, 0.44, 22.664], [3.171, 8.218, 22.476], [8.561, 7.083, 20.708], [6.698, 4.619, 18.797], [0.219, 8.806, 17.0], [6.143, 4.805, 13.044], [6.653, 1.876, 18.846], [6.634, 7.164, 18.952], [6.544, 8.478, 16.475], [8.558, 10.712, 14.83], [6.676, 9.885, 18.641], [9.141, 9.0, 15.673], [3.657, 3.612, 16.5], [-0.099, 1.314, 14.814], [8.407, 9.655, 20.519], [8.686, 1.061, 16.785], [10.106, 9.89, 18.744], [2.994, 10.654, 15.869], [8.428, 4.382, 11.928], [8.653, 3.598, 15.546], [10.211, 4.736, 18.794], [3.3, 7.0, 16.496], [10.166, 2.595, 16.333], [6.888, 5.188, 15.845], [1.929, 8.44, 15.963], [4.546, 8.635, 16.289]]}, "run_times": ["melt and quench of 2 cells with the learned potential PET-MAD, 64 runs (167 atoms): 2,156 to 4,934 s each on 4 vCPUs (AMD EPYC, Intel Xeon).", "r²SCAN relaxation, 125 runs (167 atoms): 555 to 2,486 s each on 16 vCPUs (AMD EPYC, Intel Xeon).", "HSE06 single point, 4 runs (167 atoms): 668 to 1,699 s each on 16 vCPUs (AMD EPYC, Intel Xeon)."]}